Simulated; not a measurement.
{"formula": "Cu2ZnGeTeS3", "space_group": "Cm", "property": "electronic permittivity and Born charges", "method": {"name": "HSE06 perturbation theory, with the ions held, on the structure from r²SCAN", "program": "dft", "known_error": "In our tests of HSE06 on 19 crystals without moments, the electronic permittivity was typically 2% from the measured one, and at worst 35% too low."}, "notes": ["The structure's stability wasn't tested in HSE06.", "The values leave out spin–orbit coupling.", "The remaining notes are on the crystal's structure and ground state.", "r²SCAN puts Cu's and Ag's filled d levels too high, so such a compound's gap is typically 0.6 to 1.1 eV too narrow, and can close."], "caution": "Some of these results are doubtful; see the notes after them.", "values": {"electronic_permittivity": null, "refractive_index": null, "principal_refractive_indices": null, "birefringence": null, "reflectance_below_the_gap": null, "electronic_polarisability_Å3_per_formula_unit": null, "electronic_permittivity_tensor": null, "born_charges_e": null}, "structure": {"cell": {"a": 7.785, "b": 7.657, "c": 6.694, "beta": 124.89}, "sites": [["Cu", "4b", 0, 0.2198, 0], ["Zn", "2a", 0.4911, 0, 0.457], ["Ge", "2a", 0.9678, 0, 0.4671], ["Te", "2a", 0.3682, 0, 0.7469], ["S", "2a", 0.8589, 0, 0.7168], ["S", "4b", 0.3564, 0.2598, 0.2177]], "relaxed_in": "r²SCAN", "starting_structure": "a calculated one from the Open Quantum Materials Database"}, "ground_state": {"method": "r²SCAN", "program": "dft", "energy_above_hull_meV_per_atom": 52, "magnetic_order": "none"}, "notes_on_the_results": {"notes": ["The numbers that follow are only as calculated, and are too unsure to count as results. The response to a field didn't converge with the k-points of our usual mesh, and no finer one was run.", "Electronic permittivity ε∞, with the ions held: 7.09 along b, and from 7.38 to 8.03 in the plane of a and c, with a mean of 7.50. Well below the gap and above the vibrations, the mean gives a refractive index of 2.739, and the birefringence is 0.172.", "Born charges in e, as means over directions: Cu +0.77, Zn +2.19 (principal values +1.71, +2.38 and +2.47), Ge +2.82, Te −1.00 (principal values −1.57, −0.93 and −0.51), S1 −1.84 (principal values −2.58, −1.74 and −1.21), S2 −1.85 (principal values −2.62, −1.73 and −1.21).", "Where the gap without exact exchange is narrow or closed, as it is here, HSE06's electronic permittivity can be far off."]}, "run_times": {"this_property": ["HSE06 single point (8 atoms, 60 k-points): 23 s on 16 vCPUs (AMD EPYC).", "HSE06 DFPT permittivity and Born charges with their ground state (8 atoms, 60 k-points): 15 min on 16 vCPUs (AMD EPYC).", "Together these used 4.2 vCPU-hours."]}}